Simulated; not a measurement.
{"formula": "S2ICl", "space_group": "P-1", "property": "relaxed structure and formation energy", "method": {"name": "r²SCAN+rVV10", "program": "dft", "known_error": "On crystals of molecules or chains in our tests, it missed measured formation enthalpies by 0.07 eV per atom and volumes by 3% on average. Its competing phases and elements may have used any of our builds. Put on one zero, their energies agreed within 0.13 meV per atom in nine of ten, but about one magnetic run in fifty ended in another state."}, "notes": ["DFT took every step of the relaxation. No distortion of lower symmetry was looked for, except any that an order of spins or orbitals brings, so the crystal may be unstable against one.", "The values with spin–orbit coupling rest on a further run, with no atom moved. All the others leave it out.", "The hull is built from a list of measured and predicted phases of these elements, in the same method. Most of those were relaxed by a learned potential and then loosely by DFT, which in a few left the potential's cell as it was.", "A label such as S1 counts that element's sites, in the structure's order.", "Our list of phases has no other structure of this formula, so none was compared.", "The gap of a halide in r²SCAN+rVV10 is typically 25 to 35% too narrow, by our tests."], "caution": "Some of these results are doubtful; see the notes after them.", "values": {"formation_energy_eV_per_atom": -0.057, "energy_above_hull_meV_per_atom": 78, "cohesive_energy_eV_per_atom": 2.29, "band_gap_eV": 1.39, "gap_is_direct": false, "least_direct_gap_eV": 1.5, "density_g_per_cm3": 3.03, "volume_Å3_per_atom": 31.05, "magnetic_order": "none", "formation_energy_with_spin_orbit_eV_per_atom": -0.065, "band_gap_with_spin_orbit_eV": 1.33, "least_direct_gap_with_spin_orbit_eV": 1.47, "dimensions_of_bonding": 1, "is_polar": false, "nearest_neighbours_Å": {"S–S": 1.89, "I–Cl": 2.57}, "neighbours": {"S1": "1 S at 1.89 Å", "S2": "1 S at 1.89 Å", "I1": "2 Cl at 2.57 Å (180° apart)", "I2": "2 Cl at 2.57 Å (180° apart)", "Cl": "2 I at 2.57 Å (101° apart)"}, "lowest_mixture_of_other_formulas": [{"formula": "I3Cl", "space_group": "Pmmn", "share_of_atoms": 0.333, "formation_energy_eV_per_atom": -0.137, "structure_is_by_analogy": true}, {"formula": "S2Cl2", "space_group": "Fdd2", "share_of_atoms": 0.333, "formation_energy_eV_per_atom": -0.269, "structure_is_from": "the Materials Project"}, {"formula": "S", "share_of_atoms": 0.333}], "energy_above_that_mixture_meV_per_atom": 78, "lower_form_from_a_second_start": {"space_group": "P-1", "cell": {"a": 3.96, "b": 7.38, "c": 9.555, "alpha": 112.32, "beta": 103.68, "gamma": 96.63}, "sites": [["S", "2i", 0.6639, 0.2983, 0.4268], ["S", "2i", 0.174, 0.51, 0.3595], ["I", "1a", 0, 0, 0], ["I", "1e", 0.5, 0.5, 0], ["Cl", "2i", 0.1064, 0.1501, 0.8073]]}}, "structure": {"cell": {"a": 3.959, "b": 7.093, "c": 9.569, "alpha": 106.34, "beta": 103.57, "gamma": 93.44}, "sites": [["S", "2i", 0.222, 0.3057, 0.4865], ["S", "2i", 0.1605, 0.4546, 0.3494], ["I", "1a", 0, 0, 0], ["I", "1e", 0.5, 0.5, 0], ["Cl", "2i", 0.1396, 0.1744, 0.8146]], "relaxed_in": "r²SCAN+rVV10", "before_relaxation": {"source": "a calculated one from the Alexandria database", "space_group": "P-1", "cell": {"a": 4.125, "b": 7.911, "c": 10.688, "alpha": 107.11, "beta": 100.02, "gamma": 97.99}, "sites": [["S", "2i", 0.1876, 0.3216, 0.4668], ["S", "2i", 0.1891, 0.4883, 0.3713], ["I", "1a", 0, 0, 0], ["I", "1e", 0.5, 0.5, 0], ["Cl", "2i", 0.1669, 0.1831, 0.8493]]}}, "notes_on_the_results": {"notes": ["The strongest bonds, judged by their lengths, form chains and separate S₂ groups, and the shortest contact between those is S–S at 2.74 Å. That joins two of one kind of part, and not parts of different kinds.", "Started from a learned potential's guess instead, DFT relaxes the crystal into another form, with space group P-1 and 30.55 Å³ per atom, which is 10 meV per atom lower, and which the energy above the hull doesn't count.", "Neighbours in that form: S1 has 1 S at 1.89 Å. S2 has 1 S at 1.89 Å. I1 has 2 Cl at 2.57 Å (180° apart). I2 has 2 Cl at 2.57 Å (180° apart). Cl has 2 I at 2.57 Å (102° apart).", "In that form the strongest bonds, judged by their lengths, form chains and separate S₂ groups, and the shortest contact between those is S–S at 2.74 Å. That joins two of one kind of part, and not parts of different kinds.", "The other values and the later notes are of the crystal, and not of that form.", "The formation energy is relative to orthorhombic S₈, solid I₂ and Cl₂ molecules.", "No moments survive from a start with parallel spins.", "The band gap is indirect, from Γ to a point near k = (−0.17, 0.25, 0.32). The least direct gap lies at a point near k = (−0.01, 0.08, 0.23). Here k is in the reciprocal axes of the conventional cell."]}, "run_times": {"relaxation_and_ground_state": ["The learned potential PET-MAD, first guess at the structure, which DFT may not use (8 atoms): 12 s on 4 vCPUs (AMD EPYC).", "r²SCAN+rVV10 single point, 3 runs (8 atoms): from 8 s (30 k-points) to 13 s (36 k-points, spin-polarised) on 4 vCPUs (Intel Xeon), summing to 34 s.", "r²SCAN+rVV10 relaxation, 7 runs (8 atoms): from 6 s (30 k-points, 2 steps) to 26 s (192 k-points, 5 steps) on 16 vCPUs, summing to 82 s.", "r²SCAN+rVV10 single point with band energies, 2 runs (8 atoms, 48 k-points): 5 s (bands at 46 k-points) and 12 s (bands at 141 k-points) on 16 vCPUs (Intel Xeon).", "r²SCAN+rVV10 single point with band energies (8 atoms, 48 k-points, bands at 30 k-points): 16 s on 4 vCPUs (Intel Xeon).", "r²SCAN+rVV10+SOC single point with band energies (8 atoms, 30 k-points, bands at 15 k-points): 10 s on 16 vCPUs (Intel Xeon).", "Together these used 33 vCPU-minutes."]}}